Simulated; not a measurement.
{"formula": "Ti3FeAl3Ge2", "space_group": "P-62m", "property": "orbital make-up of the electronic states", "method": {"name": "r²SCAN, with Löwdin's projections of the states", "program": "our DFT code", "known_error": "In our tests on 61 crystals, our DFT code and VASP agreed within 0.05 eV on a centre and 1 point on a share nine times in ten, but another choice of orbitals often changes a share by 10 to 60% of itself, and typically moves a centre by 0.1 eV, or by 0.3 for an early metal's d and 0.7 for a metal's p."}, "notes": ["Our DFT code projects the states on free atoms' orbitals, made orthogonal by Löwdin's method, and our own script averages over energy, so counts and shares are approximate.", "A shell's centre is the mean energy of the middle 80% of its filled states, over all its element's atoms, and its marks are the means around their 10% and 90% points. Its count includes its share of the bonds, so a formally empty shell has one too.", "Energies are from the Fermi level, and states are counted down to −12 eV, or −17 for Ti 3d, Al 3p, Ge 4s and Ge 4p. A shell may have gaps between its marks, so its centre is a mean and needn't be a level. Weight in a distant band can pull a mark far out, and the centre too.", "Densities of states are of both spins, and are converged to about 5%, except beside narrow peaks and in dips. Those at the Fermi level are averaged over about 0.1 eV, so beside a steep edge they take in its tail.", "The rest of the states lies in shells that aren't named, such as most elements' outer s, or in no orbital, as between the atoms. Most metals' empty p shells aren't projected on, so their neighbours' counts and shares take in part of that weight.", "The remaining notes are on the crystal's structure and ground state.", "r²SCAN puts the magnetic metals Cr, Fe and Co too low in energy beside many of their compounds, so one that has been made can seem unstable, most of all where that element is among its competing phases.", "r²SCAN can give a metal moments that are too large, or that the real one lacks, and can choose the wrong order."], "structure": {"cell": {"a": 6.474, "c": 3.767}, "sites": [["Ti", "3f", 0.3875, 0, 0], ["Fe", "1a", 0, 0, 0], ["Al", "3g", 0.7603, 0, 0.5], ["Ge", "2d", "1/3", "2/3", 0.5]], "relaxed_in": "r²SCAN", "starting_structure": "a calculated one from the Alexandria database"}, "values": {"filled_shells": {"Ti 3d": {"electrons_per_atom": 3.0, "centre_eV": -2.04, "lower_mark_eV": -5.1, "upper_mark_eV": -0.3}, "Fe 3d": {"electrons_per_atom": 7.1, "centre_eV": -2.1, "lower_mark_eV": -3.6, "upper_mark_eV": -1.0}, "Al 3p": {"electrons_per_atom": 2.3, "centre_eV": -4.27, "lower_mark_eV": -9.4, "upper_mark_eV": -1.3}, "Ge 4s": {"electrons_per_atom": 1.3, "centre_eV": -9.85, "lower_mark_eV": -11.4, "upper_mark_eV": -5.0}, "Ge 4p": {"electrons_per_atom": 3.2, "centre_eV": -3.89, "lower_mark_eV": -6.9, "upper_mark_eV": -1.7}}, "states_at_the_fermi_level_per_eV_per_atom": 0.47, "mean_states_per_eV_per_atom_in_ranges_from_the_fermi_level": {"−1.5 to 0 eV": 0.54, "−0.3 to 0 eV": 0.48, "0 to 0.3 eV": 0.8, "0 to 1.5 eV": 0.81}, "shares_at_the_fermi_level_percent": {"Ti 3d": 71, "Fe 3d": 12, "Al 3p": 8, "Ge 4p": 2, "the rest": 6}, "states_at_the_fermi_level_per_eV_per_atom_of_its_element": {"Ti 3d": 1.0, "Fe 3d": 0.52, "Al 3p": 0.11, "Ge 4s": 0.005, "Ge 4p": 0.05}}, "ground_state": {"method": "r²SCAN", "program": "our DFT code", "energy_above_hull_meV_per_atom": 79, "magnetic_order": "antiferromagnetic"}, "notes_on_the_results": {"notes": ["Within 1.5 eV of the Fermi level the density of states, per eV and atom and averaged over about 0.1 eV, is highest (1.09) at −1.45 eV. Within 1.5 eV of the Fermi level it is lowest (0.23) at −0.55 eV."]}, "run_times": {"this_property": ["Our DFT code, r²SCAN single point with density of states (18 atoms, 245 k-points, 1,296-point k-mesh for the density of states, spin-polarised): 73 s on 16 vCPUs (AMD EPYC)."]}}